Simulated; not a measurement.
{"formula": "Y3Rh2AgIn3", "space_group": "P-62m", "property": "optical response and colour of a metal", "method": {"name": "r²SCAN", "program": "dft", "known_error": "In our tests on 21 metals, its reflectance near 633 nm missed the measured one by 4 percentage points in the median, but by 19 to 28 in copper, TiN and AuAl₂, and in an earlier test by 38 in VN."}, "notes": ["The spectrum is that of independent particles, without local fields or spin–orbit coupling. The free electrons' damping isn't calculated, but taken as 0.1 eV. The transitions between bands are smeared by 0.1 eV, and their lifetimes, which would smooth peaks and dips, are left out.", "A reflectance is a flat surface's at normal incidence, and the colour is that of its mirror reflection in daylight. They and ε are means over polarisations. The film is free-standing and has that mean ε, and the sunlight is AM1.5G. The sphere is far smaller than the wavelength, and a value for a range is a mean over photon energy.", "The lowest plasmon is taken as the first energy at which ε₁ rises through zero with an ε₂ under 2, or under 5 if that zero is sharp. The strongest peak of energy loss can lie far higher. Over 8 eV ε₁ often grazes zero, so the plasmon can be many eV wide, and another zero could have counted. Its energy hasn't been tested against measurement."], "values": {"unscreened_plasma_energy_of_free_electrons_eV": 4.11, "least_unscreened_plasma_energy_over_polarisations_eV": 3.41, "polarisation_of_plasmon_and_onset": "along c", "lowest_plasmon_eV": 12.2, "interband_onset_eV": null, "reflectance_percent": {"450 nm": 51, "550 nm": 53, "633 nm": 52, "650 nm": 53}, "permittivity_at_633_nm": {"ε1": -0.4, "ε2": 18}, "interband_ε2": {"0.5 eV": 41, "0.75 eV": 33, "1 eV": 33, "1.25 eV": 28, "1.5 eV": 24, "2 eV": 18, "3 eV": 12, "5 eV": 5.2}, "plasmonic_quality_−ε1/ε2_at_633_nm": 0.02, "colour_CIELAB": {"L*": 78, "a*": -1, "b*": 2, "C*": 2}, "sunlight_absorbed_by_an_opaque_piece_percent": 41, "daylight_through_a_10_nm_film_percent": 25, "width_of_hyperbolic_range_eV": 0.0, "absorption_of_a_small_sphere_in_water_um2_per_um3": {"400 to 700 nm": 17, "700 to 1350 nm": 5.9}, "mean_interband_ε2_from_800_to_2500_nm": 31}, "structure": {"cell": {"a": 7.674, "c": 3.837}, "sites": [["Y", "3f", 0.4119, 0, 0], ["Rh", "2d", "1/3", "2/3", 0.5], ["Ag", "1a", 0, 0, 0], ["In", "3g", 0.7323, 0, 0.5]], "relaxed_in": "r²SCAN", "starting_structure": "a calculated one from the Open Quantum Materials Database"}, "ground_state": {"method": "r²SCAN", "program": "dft", "energy_above_hull_meV_per_atom": 13, "magnetic_order": "none"}, "notes_on_the_results": {"notes": ["The free electrons' plasma energy is 4.11 eV (3.4 across c and 5.2 along c). The plasmon is given for light polarised along c, where the crystal conducts best. With the transitions between bands, the lowest plasmon lies at 12.20 eV, where that polarisation's ε₁ rises through zero and ε₂, with the free electrons' part, is 0.92.", "For light polarised along c, the ε₂ of the transitions between bands is already over 1 at 0.3 eV, the lowest energy that is looked at, so no onset is given. A clear window, in which it stays under 1 just above the plasmon, is looked for only where the plasmon lies under 5 eV.", "At 633 nm, by axis, ε is 1.3 + 18i across c and −3.8 + 17i along c. Depending on the polarisation, it reflects 51% across c and 56% along c, a contrast of 5 points.", "The absorption of a small sphere of it in water has no strong, clear peak between 0.5 and 5 eV, but rises to 100 μm² per μm³ by 5 eV. The sphere's plasmon needs ε₁ near −3.5 and a small ε₂.", "From 1.81 eV to 2.13 eV, ε₁ is negative for one polarisation and positive for another. But to count as hyperbolic it has to be larger in size than ε₂ in both, and no such range is 0.05 eV wide. Within that stretch it comes nearest at 2.00 eV, where ε is 1.4 + 18i across c and −3.5 + 17i along c."]}, "run_times": {"this_property": ["r²SCAN single point with independent-particle optics (9 atoms, 396 k-points, 146 bands, k·p interpolation between the k-points): 94 s on 4 vCPUs (AMD EPYC)."]}}